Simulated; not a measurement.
{"formula": "Y2MnO4(AsO4)", "space_group": "I-4m2", "property": "surface energy and band edges", "of": {"face": "(3 1 0)", "terminations": ["O, with O at 0.81 Å, O at 1.12 Å, YMn at 1.22 Å and O at 1.62 Å beneath it as cut", "O, with O at 0.81 Å, O at 1.12 Å, YAs at 1.22 Å and O at 1.62 Å beneath it as cut"]}, "method": {"name": "r²SCAN+U (U = 1.7 eV on Mn) on a slab, with HSE06 for the band edges that are marked so", "program": "dft", "known_error": "Magnets with a gap are untested, and on ten faces of other crystals ionisation energies were on average 0.8 eV too low in r²SCAN and 0.4 eV off in HSE06, and up to 1.7 and 1.1 too low. No slab in those tests had a U."}, "notes": ["The slab was started in the crystal's magnetic order, and no other was tried at the face.", "The band edges are the crystal's own, and leave out the face's states in the gap, which either side may hold.", "The moments are sizes, for each element's outermost atoms, however deep those lie. Each is within a sphere whose radius is about 0.4 of its atom's shortest bond, so a change in that bond at the face changes the value by that alone.", "The cut isn't flat, but goes round some atoms.", "The cut breaks 11.4 Y–O (2.31 Å) bonds per nm², for the two new faces together.", "The slab's two sides differ, so its energy and stress are their means, and any pair of numbers is in the order of the terminations.", "In the slab's middle, the orbitals that have a U started from the crystal's own filling. Near its faces they went on from a thinner slab's, which had started from that too. The free atoms were slightly shaken. The outer ions' other fillings weren't searched, and one may lie lower.", "The slab is bare and stoichiometric. A learned potential (PET-OMat) chose its cut and starting positions, from which r²SCAN+U relaxed it, with its middle held. A reconstruction may have been missed.", "The remaining notes are on the crystal's structure and ground state.", "In our tests on oxides, the gap in r²SCAN with a U missed measured ones by 0.5 eV on average, and was about as often too wide as too narrow.", "r²SCAN+U can choose the wrong magnetic order, or give one to a crystal that really has none."], "caution": "Some of these results are doubtful; see the notes after them.", "values": {"mean_surface_energy_J_per_m2": 0.82, "ionisation_energy_eV": [7.13, 7.27], "electron_affinity_eV": [5.25, 5.39], "ionisation_energy_hse06_eV": [8.13, 8.28], "electron_affinity_hse06_eV": [4.84, 4.98], "filled_surface_states_above_valence_top_eV": 0.4, "mean_tensile_surface_stress_averaged_over_directions_N_per_m": 1.4, "outer_atoms_move_out_from_slab_middle_A": [{"O": -0.03}, {"O": -0.02}], "moment_within_spheres_of_topmost_atoms_μB": [{"Mn": 1.56}, {"Mn": 1.51}], "their_moment_within_spheres_in_the_crystal_μB": [{"Mn": 1.53}, {"Mn": 1.53}]}, "structure": {"cell": {"a": 7.086, "c": 6.256}, "sites": [["Y", "2a", 0, 0, 0], ["Y", "2c", 0, 0.5, 0.25], ["Mn", "2b", 0, 0, 0.5], ["As", "2d", 0, 0.5, 0.75], ["O", "8i", 0.1812, 0, 0.6748], ["O", "8i", 0.3189, 0, 0.0749]], "relaxed_in": "r²SCAN+U (U = 1.7 eV on Mn)", "starting_structure": "a calculated one, made by putting other elements into a structure from the Materials Project or the Crystallography Open Database and relaxing it with the learned potential PET-OMat", "slab": {"atoms": 192, "thickness_A": 17.9, "surface_cell": {"a": 11.63, "b": 12.51, "gamma": 105.6}}}, "ground_state": {"method": "r²SCAN+U", "program": "dft", "energy_above_hull_meV_per_atom": 67, "magnetic_order": "antiferromagnetic"}, "notes_on_the_results": {"notes": ["In HSE06 the crystal and the slab may have their open shells in different states, so its band edges are less sure."]}, "run_times": {"this_property": ["The learned potential PET-OMat, first guess at the structure, which DFT may not use (24 atoms): 12 s on 4 vCPUs (AMD EPYC).", "The learned potential PET-OMat, screening and relaxations of candidate slabs, 5 runs: from 11 s (at most 96 atoms) to 6.7 min (at most 96 atoms, 9 faces) on 16 vCPUs, summing to 16 min.", "r²SCAN+U relaxation in a fixed cell, 11 runs (spin-polarised): from 41 s (24 atoms, 40 k-points, 6 steps) to 13 min (192 atoms, 4 k-points, cell with vacuum, 6 steps) on 16 vCPUs (Intel Xeon), summing to 46 min.", "r²SCAN+U single point, 18 runs (spin-polarised): from 17 s (24 atoms, 40 k-points) to 17 min (192 atoms, 4 k-points, cell with vacuum) on 16 vCPUs (Intel Xeon), summing to 62 min.", "r²SCAN+U single point with band energies, 4 runs (spin-polarised, cell with vacuum): from 5.3 min (96 atoms, 8 k-points, bands at 22 k-points) to 22 min (192 atoms, 4 k-points, bands at 14 k-points) on 16 vCPUs (Intel Xeon), summing to 40 min.", "r²SCAN+U single point with band energies (24 atoms, 30 k-points, bands at 1 k-point, spin-polarised): 39 s on 4 vCPUs (Intel Xeon).", "HSE06 single point with band energies (24 atoms, 30 k-points, bands at 2 k-points, spin-polarised): 1.9 min on 16 vCPUs (Intel Xeon).", "HSE06 single point, 4 runs (spin-polarised, cell with vacuum): from 98 min (72 atoms, 4 k-points) to 2.6 h (120 atoms, 2 k-points) on 32 vCPUs (Intel Xeon), summing to 7.8 h.", "HSE06 single point, with its SCF unconverged (120 atoms, 2 k-points, spin-polarised, cell with vacuum): 44 min on 32 vCPUs (Intel Xeon).", "Together these used 319 vCPU-hours.", "These runs were for 4 cuts of its faces together."]}}